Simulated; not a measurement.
{"formula": "Cu6Zn5Si", "space_group": "Cmmm", "property": "orbital make-up of the electronic states", "method": {"name": "r²SCAN, with Löwdin's projections of the states", "program": "our DFT code", "known_error": "In our tests on 61 crystals, our DFT code and VASP agreed within 0.05 eV on a centre and 1 point on a share nine times in ten, but another choice of orbitals often changes a share by 10 to 60% of itself, and typically moves a centre by 0.1 eV, or by 0.3 for an early metal's d and 0.7 for a metal's p."}, "notes": ["Our DFT code projects the states on free atoms' orbitals, made orthogonal by Löwdin's method, and our own script averages over energy, so counts and shares are approximate.", "A shell's centre is the mean energy of the middle 80% of its filled states, over all its element's atoms, and its marks are the means around their 10% and 90% points. Its count includes its share of the bonds, so a formally empty shell has one too.", "In our tests against measurement (in arXiv:1505.05245 and arXiv:2007.11150), r²SCAN put the d states of Zn and Cd 1.6 to 3.2 eV too high.", "Energies are from the Fermi level, and states are counted down to −12 eV, or −17 for Zn 3d and Si 3p. A shell may have gaps between its marks, so its centre is a mean and needn't be a level. Weight in a distant band can pull a mark far out, and the centre too.", "Densities of states are of both spins, and are converged to about 5%, except beside narrow peaks and in dips. Those at the Fermi level are averaged over about 0.1 eV, so beside a steep edge they take in its tail."], "caution": "Some of these results are doubtful; see the notes after them.", "values": {"filled_shells": {"Cu 3d": {"electrons_per_atom": 9.8, "centre_eV": -3.77, "lower_mark_eV": -5.1, "upper_mark_eV": -2.9}, "Zn 3d": {"electrons_per_atom": 10.0, "centre_eV": -7.96, "lower_mark_eV": -8.4, "upper_mark_eV": -7.2}, "Si 3p": {"electrons_per_atom": 3.7, "centre_eV": -4.63, "lower_mark_eV": -8.4, "upper_mark_eV": -1.1}}, "states_at_the_fermi_level_per_eV_per_atom": 0.2, "mean_states_per_eV_per_atom_in_ranges_from_the_fermi_level": {"−1.5 to 0 eV": 0.26, "−0.3 to 0 eV": 0.22, "0 to 0.3 eV": 0.19, "0 to 1.5 eV": 0.19}, "shares_at_the_fermi_level_percent": {"Cu 3d": 14, "Si 3p": 10, "Zn 3d": 1, "the rest": 75}, "states_at_the_fermi_level_per_eV_per_atom_of_its_element": {"Cu 3d": 0.055, "Zn 3d": 0.005, "Si 3p": 0.24}}, "structure": {"cell": {"a": 4.048, "b": 12.201, "c": 6.009}, "sites": [["Cu", "4k", 0, 0, 0.2621], ["Cu", "8n", 0, 0.3386, 0.2521], ["Zn", "2b", 0.5, 0, 0], ["Zn", "4i", 0, 0.168, 0], ["Zn", "4j", 0, 0.1721, 0.5], ["Si", "2c", 0.5, 0, 0.5]], "relaxed_in": "r²SCAN", "starting_structure": "a calculated one from the Alexandria database"}, "ground_state": {"method": "r²SCAN", "program": "our DFT code", "energy_above_hull_meV_per_atom": 35, "magnetic_order": "none"}, "notes_on_the_results": {"notes": ["Within 1.5 eV of the Fermi level the density of states, per eV and atom and averaged over about 0.1 eV, is highest (0.34) at the lower end of that range. Within 1.5 eV of the Fermi level it is lowest (0.17) at +0.80 eV.", "The rest of the states lies in shells that aren't named, such as most elements' outer s, or in no orbital, as between the atoms. At the Fermi level it is so large that the named shells are a poor description. Most metals' empty p shells aren't projected on, so their neighbours' counts and shares take in part of that weight."]}, "run_times": {"this_property": ["Our DFT code, r²SCAN single point with density of states (12 atoms, 486 k-points, 3,179-point k-mesh for the density of states): 70 s on 16 vCPUs (Intel Xeon)."]}}